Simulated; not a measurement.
{"formula": "PbWO4", "space_group": "I4_1/a", "property": "a calculation that gave no result", "of": "the paramagnet's gap, local moments and mass enhancement, from its d electrons' repulsion", "method": {"name": "DFT+DMFT, starting from the crystal as relaxed in r²SCAN", "program": "Quantum ESPRESSO 7.5", "settings": {"double_counting": "following", "kelvin": 600, "anion_u": true}, "in_general": "Dynamical mean-field theory solves open d shells' density–density repulsion by quantum Monte Carlo, without magnetic order, spin–orbit coupling or correlations between atoms. It starts from DFT, with a fixed U lowering anions' p levels. U is from linear response (±0.5 eV), and J 70% of the atom's. Gaps are mostly within 1 eV of measurement (Fe₂O₃'s is nearly doubled), γ within about threefold. Some Mott insulators stay metallic. Its bands are r²SCAN's, or PBEsol's if that loop fails, lets a d count run away or loses a high spin. In our tests its gaps on r²SCAN's and PBEsol's bands differed by up to about 0.8 eV, either way. On r²SCAN's its γ was lower in 9 of 10 metals, typically by 15%, and so further below measurement in 8. On r²SCAN's bands over a third of the high-spin oxides of Mn, Fe and Co didn't settle, and so got no values. On PBEsol's, the fluoride MnF₂'s gap is 2 to 4 eV too narrow. Quantum ESPRESSO gives the bands and U. TRIQS gives the orbitals and lattice sums, and w2dynamics the Monte Carlo, which TRIQS repeats. Our own scripts run the loop, fit the self-energy, and derive gaps, masses and γ."}, "notes": ["Its times may leave out other runs that it had begun."], "structure": {"origin_choice": 2, "cell": {"a": 5.482, "c": 12.029}, "sites": [["Pb", "4a", 0, 0.25, 0.125], ["W", "4b", 0, 0.25, 0.625], ["O", "16f", 0.1412, 0.0182, 0.7073]], "relaxed_in": "r²SCAN", "starting_structure": "a measured one from the Crystallography Open Database"}, "notes_on_the_results": {"notes": ["In PBEsol without spin, the d shell of W has under 0.25 states in the nearest 1.5 eV of the filled bands or of the empty ones. That is this method's cut-off, so it finds no open shell to correlate."]}, "run_times": {"this_calculation": ["Quantum ESPRESSO, PBEsol ground state with its orbital projections (12 atoms): 23 s on 16 vCPUs (AMD EPYC)."]}}